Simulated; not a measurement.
{"formula": "SrMg2RhGa", "space_group": "P4/mmm", "property": "magnetic moments under pressure", "method": {"name": "r²SCAN, from cells of slightly less and more volume with the shape and atoms relaxed, at 0 K", "program": "dft", "known_error": "In our tests of r²SCAN on three strongly magnetic metals, the net moment's fall with pressure was within 12% of the measured one in two of them, but three times too small in YFe₂, and in 29 crystals whose d ln m/d ln V was 1 or more, another meta-GGA found no magnetic order in half, and typically differed by a factor of two in the rest."}, "caution": "The crystal's structure or ground state is in some doubt; see the notes after the results.", "values": {"log_moment_slope_with_log_volume": -0.74, "hydrostatic_bulk_modulus_GPa": 55.8}, "structure": {"cell": {"a": 4.985, "c": 4.828}, "sites": [["Sr", "1a", 0, 0, 0], ["Mg", "2e", 0, 0.5, 0.5], ["Rh", "1d", 0.5, 0.5, 0.5], ["Ga", "1c", 0.5, 0.5, 0]], "relaxed_in": "r²SCAN", "starting_structure": "a calculated one from the Alexandria database"}, "ground_state": {"method": "r²SCAN", "program": "dft", "energy_above_hull_meV_per_atom": 61, "magnetic_order": "ferromagnetic"}, "notes_on_the_results": {"notes": ["With 2% less and more volume (steps of 0.02 in ln V), and the shape and atoms relaxed, in the same magnetic order, the pressure changes by +1.16 and −1.07 GPa, which is a bulk modulus of 55.8 GPa. Each 1% of volume changes a by 0.37% and c by 0.25%.", "The integral of the spin density's size, which is 0.10 μB per atom, changes by +1.48% when squeezed and by −1.46% when stretched, so d ln m/d ln V is −0.74. The net moment changes by +0.009 and −0.009 μB per formula unit.", "The remaining notes are on the crystal's structure and ground state.", "DFT often gives a metal weak moments that the real one lacks, so this one's may not be real."]}, "run_times": {"this_property": ["r²SCAN relaxation in a fixed cell, 5 runs (5 atoms, 686 k-points, spin-polarised, 1 step): 12 to 17 s each on 16 vCPUs (Intel Xeon), summing to 68 s."]}}